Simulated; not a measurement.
{"formula": "SrTcO3", "space_group": "Pnma", "property": "Bader charges", "method": {"name": "r²SCAN, with Bader's analysis of the density", "program": "our DFT code", "known_error": "In our tests on over 100 crystals, our DFT code's and VASP's mean charges of an element differed by 0.01 e in the median, and by about 0.3 e at most, in perchlorates, where our DFT code's match a calculation with all the electrons."}, "notes": ["A Bader charge is not an oxidation state: in a salt it's usually smaller, and in an alloy it also counts how the atoms share the space.", "Our own script averages the atoms' charges, and gives any maximum of the density on a bond between two like atoms of a non-metal or metalloid to those atoms.", "The remaining notes are on the crystal's structure and ground state.", "r²SCAN can choose the wrong magnetic order, or give one to a crystal that really has none."], "caution": "The crystal's structure or ground state is in some doubt; see the notes after the results.", "structure": {"cell": {"a": 5.58, "b": 7.903, "c": 5.611}, "sites": [["Sr", "4c", 0.0148, 0.25, 0.4976], ["Tc", "4a", 0, 0, 0], ["O", "4c", 0.4962, 0.25, 0.5498], ["O", "8d", 0.2283, 0.5258, 0.7284]], "relaxed_in": "r²SCAN", "starting_structure": "a calculated one from the Materials Project"}, "values": {"mean_charges_e": {"Sr": 1.63, "Tc": 2.1, "O": -1.24}, "mean_basin_volumes_Å3": {"Sr": 15.5, "Tc": 10.2, "O": 12.0}}, "ground_state": {"method": "r²SCAN", "program": "our DFT code", "energy_above_hull_meV_per_atom": 0, "magnetic_order": "antiferromagnetic"}, "notes_on_the_results": {"notes": ["The remaining notes are on the crystal's structure and ground state.", "Without a U, the gap in r²SCAN of a compound with moments on an open d shell can be several times too narrow."]}, "run_times": {"this_property": ["Our DFT code, r²SCAN single point with Bader charges (20 atoms, 150 k-points, spin-polarised): 23 s on 16 vCPUs (AMD EPYC)."]}}